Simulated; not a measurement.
{"formula": "Ta2Fe3Sn", "space_group": "P6_3/mmc", "property": "magnetocrystalline anisotropy and orbital moments", "method": {"name": "r²SCAN with spin–orbit coupling, in the projected form, by second variation, summed by tetrahedra, without the spins' canting", "program": "dft", "known_error": "On 20 ferromagnetic metals in our tests, given their measured structures and orders, it had the measured easy direction for 16 and the anisotropy constant within a factor of two for 10, but another order can reverse its sign. r²SCAN has no unique form for spins that can tilt. On 60 random magnets with small cells, in the DFT code but with smearing, older PAW data and coarser k-meshes, the spin–orbit part in its multicollinear form, which we trust less, differed from the projected form's by a median of 21%, and had the other sign for 6."}, "notes": ["With so heavy an element, second variation can be a third off a self-consistent result.", "The anisotropy is for 0 K, and includes the dipolar energy. We haven't tested the orbital moments against measurements.", "The remaining notes are on the crystal's structure and ground state.", "r²SCAN puts the magnetic metals Cr, Fe and Co too low in energy beside many of their compounds, so one that has been made can seem unstable, most of all where that element is among its competing phases. r²SCAN puts grey tin, the reference for Sn, about 0.1 eV per atom too far below white tin, the metal (against the real difference in Mehl et al., arXiv:2010.07168). So a metal's formation energy can be about 0.1 eV too high for each Sn atom, as our fit to measured intermetallics also finds, with a wide scatter. That changes its energy above the hull only where elemental Sn is a competing phase.", "r²SCAN can give a metal moments that are too large, or that the real one lacks, and can choose the wrong order."], "values": {"anisotropy_constant_MJ_per_m3": 1.4, "anisotropy_energy_meV_per_magnetic_atom": 0.26, "easy_axis": "c", "direction_is_clear_of_the_k_point_error": true, "orbital_moments_μB": {"spins along c": {"Ta": 0.012, "Fe": 0.07}, "spins along a": {"Ta": -0.019, "Fe": 0.089}}}, "structure": {"cell": {"a": 4.963, "c": 8.401}, "sites": [["Ta", "4f", "1/3", "2/3", 0.0675], ["Fe", "6h", 0.8237, 0.6474, 0.25], ["Sn", "2a", 0, 0, 0]], "relaxed_in": "r²SCAN", "starting_structure": "a guess, made by putting other elements into a structure that a learned potential had relaxed, and scaling its cell"}, "ground_state": {"method": "r²SCAN", "program": "dft", "energy_above_hull_meV_per_atom": 49, "magnetic_order": "antiferromagnetic"}, "notes_on_the_results": {"notes": ["In the calculated order, spins are parallel out to 4.30 Å, and opposed in all of the Fe–Fe pairs at 4.47 Å and in none at 4.96 Å. The real crystal's pattern can be another.", "Spin–orbit coupling is added to the collinear state by second variation. In r²SCAN the spin moments within atomic spheres are Ta ±0.19, Fe ±2.50 μB.", "The easy axis is c. Spins at right angles to it, along a, cost 0.261 meV per magnetic atom more, so K = 1.40 MJ/m³, to within about 0.17 from the k-points and how they are summed.", "In meV per magnetic atom, the energy along a less that along c is made of +0.44 from spin–orbit coupling in second variation with smearing, −0.06 from removing the smearing and −0.11 from the dipolar fields between the atoms (without a sample's shape). Half the change in each element's spin–orbit energy is Ta +0.15, Fe +0.11, Sn +0.13. That splits what two elements cause together equally between them, and would add up to the first part if second order were exact.", "Orbital moments are means over a site's atoms, projected on orthogonalised (Löwdin) atomic orbitals, in second variation, and positive where parallel to the atom's spin.", "The dipolar part is summed over the spin density of the run without spin–orbit coupling. It leaves out each atom's field on itself, taking an atom to be all the points that lie nearest to it. With touching spheres as the atoms, it would be −0.108 meV per magnetic atom, in place of −0.111.", "In its projected form, r²SCAN sees the spin density only along the direction that is being tested, so a tilt of the spins away from that direction has no exchange field. Symmetry lets the spins cant when they lie along some of these directions. The projected form leaves out the energy of that canting, which can exceed the whole anisotropy, and reverse its sign.", "The finest k-mesh has 8,640 points. The directions' energies are summed on it by tetrahedra, which have no smearing but converge more slowly with the k-mesh. The density, the spin and orbital moments and the elements' shares have a Gaussian smearing of 0.1 eV. The PAW data and the cutoff, of 561 eV, are the defaults of the DFT code."]}, "run_times": {"this_property": ["r²SCAN single point (12 atoms, 320 k-points, spin-polarised): 47 s on 8 vCPUs (Intel Xeon).", "NumPy and SciPy, dipolar sum over the spin density: 8 s on 8 vCPUs (Intel Xeon).", "r²SCAN single point with force-theorem magnetic anisotropy, continued from the converged state, 2 runs (12 atoms, 320 k-points, spin-polarised): 9.0 min (2,560-point k-mesh for the non-self-consistent bands) and 21 min (8,640-point k-mesh for the non-self-consistent bands) on 8 vCPUs (Intel Xeon).", "Together these used 4.2 vCPU-hours."]}}